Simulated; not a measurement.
{"formula": "TlBr", "space_group": "Pm-3m", "property": "relaxed structure and ground state", "method": {"name": "HSEsol", "program": "dft", "in_general": "The crystal is relaxed with density functional theory in a plane-wave PAW code, using HSEsol, a hybrid of PBEsol with a quarter of exact exchange at short range, with spin. DFT starts from a learned potential's guess (PET-MAD or PET-OMat) where that lies near the starting structure, and from the starting structure too where the guess goes far. A few collinear magnetic orders are tried wherever a moment survives, and the relaxation keeps the starting symmetry unless such an order lowers it. All this is at 0 K, for perfectly ordered crystals, without zero-point energy, spin–orbit coupling, a Hubbard U or long-range dispersion forces. Here r²SCAN relaxes each crystal first and searches its magnetic orders. HSEsol then relaxes it again on a coarser k-mesh, and its energy is corrected to the usual mesh by the change that r²SCAN shows between the two. In HSE06, where we tested it, that leaves an error of about 2 meV per atom in an insulator, and up to 20 in a metal. Where both functionals give a crystal no moments and a gap of over 0.15 eV, and r²SCAN shows that the coarser mesh displaces its structure, that is corrected in the same way.", "caveats": ["Spin–orbit coupling, which is left out, may narrow this gap. In our tests on 202 insulators with thallium, pooled over methods from PBE and r²SCAN to hybrids and G₀W₀, it took 0.15 eV off the gap in the median, and up to 1.0.", "HSEsol keeps HSE06's screening length, which HSE06's authors chose partly by its agreement with 13 solids' measured band gaps, and this crystal may have been among them."]}, "structure": {"cell": {"a": 3.932}, "sites": [["Tl", "1a", 0, 0, 0], ["Br", "1b", 0.5, 0.5, 0.5]], "relaxed_in": "HSEsol", "starting_structure": "a measured one from the Crystallography Open Database", "before_relaxation": {"space_group": "Pm-3m", "cell": {"a": 3.98}, "sites": [["Tl", "1a", 0, 0, 0], ["Br", "1b", 0.5, 0.5, 0.5]]}}, "values": {"volume_Å3_per_atom": 30.39, "density_g_per_cm3": 7.77, "formation_energy_eV_per_atom": -0.86, "band_gap_eV": 2.3, "least_direct_gap_eV": 2.3, "magnetic_order": "none"}, "measured": ["Measured at an unlisted temperature: a = 3.980 Å (Wyckoff, Crystal Structures, volume 1, 1963; COD 9008825). The relaxed volume is 3.6% smaller."], "notes_on_the_results": {"notes": ["Relaxed TlBr: space group Pm-3m, 2 atoms in the primitive cell, 30.39 Å³ per atom, 7.77 g/cm³", "Neighbours: Tl has 8 Br at 3.41 Å [TlBr₈ cube]. Br has 8 Tl at 3.41 Å. The shortest Tl–Tl distance is 3.93 Å.", "Formation energy: −0.860 eV per atom, from hcp Tl (space group P6_3/mmc) and solid Br₂ (space group Cmce).", "Magnetism: no moments.", "r²SCAN had relaxed the crystal to 31.92 Å³ per atom.", "Band gap (HSEsol): 2.30 eV, direct, at X. Spin–orbit coupling, which is left out, may narrow this gap. In our tests on 202 insulators with thallium, pooled over methods from PBE and r²SCAN to hybrids and G₀W₀, it took 0.15 eV off the gap in the median, and up to 1.0. On this structure r²SCAN's gap is 2.20 eV, and direct."]}, "run_times": {"this_calculation": ["r²SCAN single point, 3 runs (2 atoms): from 1 s (686 k-points) to 2 s (128 k-points, spin-polarised) on 4 vCPUs (Intel Xeon), summing to 4 s.", "r²SCAN relaxation, 2 runs (2 atoms, 4 steps): 4 s (686 k-points) and 5 s (128 k-points) on 4 vCPUs (Intel Xeon).", "HSEsol relaxation (2 atoms, 5×5×5 k-mesh, 5 steps): 16 s on 16 vCPUs (Intel Xeon).", "r²SCAN single point with band energies, 2 runs (2 atoms, 128 k-points): 1 s (bands at 45 k-points) and 1 s (bands at 6 k-points) on 4 vCPUs (Intel Xeon).", "HSEsol single point with band energies (2 atoms, 128 k-points, bands at 1 k-point): 6 s on 16 vCPUs (Intel Xeon).", "Together these used 6.9 vCPU-minutes."]}}